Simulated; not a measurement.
{"formula": "AgZn4In", "space_group": "F-43m", "property": "plasma frequency and Fermi velocity", "method": {"name": "r²SCAN", "program": "The DFT code and BoltzTraP2 26.3.1", "known_error": "In our tests on 28 metals, its plasma frequencies missed the measured ones by 13% in the median and were mostly too high, most of all in the magnets Fe and FeSn, at 1.7 and 2.6 times the measured."}, "notes": ["BoltzTraP2 interpolated the bands from 195 irreducible k-points. The sums over the Fermi surface are at 300 K, without spin–orbit coupling. The plasma frequency is Drude's, unscreened. All electrons are taken to have one mean free path λ, which isn't calculated. Correlations that make electrons heavier are left out."], "values": {"plasma_frequency_eV": 7.0, "rms_fermi_velocity_1e5_m_per_s": 11.8, "resistivity_times_mean_free_path_1e-16_ohm_m2": 12.2}, "structure": {"cell": {"a": 7.333}, "sites": [["Ag", "4a", 0, 0, 0], ["Zn", "16e", 0.6258, 0.6258, 0.6258], ["In", "4c", 0.25, 0.25, 0.25]], "relaxed_in": "r²SCAN", "starting_structure": "a calculated one from the Alexandria database"}, "ground_state": {"method": "r²SCAN", "program": "dft", "energy_above_hull_meV_per_atom": 79, "magnetic_order": "none"}, "notes_on_the_results": {"notes": ["On their own k-mesh, these sums have 0.22 states per eV and atom at the Fermi level."]}, "run_times": {"this_property": ["r²SCAN single point with band energies, 5 runs (6 atoms, 432 k-points): from 8 s (bands at 35 k-points) to 32 s (bands at 320 k-points) on 4 vCPUs (AMD EPYC), summing to 1.7 min.", "BoltzTraP2, band interpolation and Boltzmann transport, 3 runs (6 atoms, 4 bands): from 12 s (35 irreducible k-points) to 13 s (84 irreducible k-points) on 4 vCPUs (AMD EPYC), summing to 37 s.", "Together these used 9.3 vCPU-minutes."]}}